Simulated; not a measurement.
{"formula": "YBr2Cl", "space_group": "C2/m", "property": "band gap", "method": {"name": "HSE06, without phonons or spin–orbit coupling, but for the values that name the coupling", "program": "dft"}, "notes": ["Coordinates of k are in the reciprocal axes of the conventional cell."], "values": {"band_gap_eV": 5.0, "gap_type": "indirect", "valence_top_at": "zone-boundary point k = (0, 1, 0)", "conduction_bottom_at": "zone-boundary point k = (0.5, 0.5, −0.5)", "least_direct_gap_eV": 5.04, "least_direct_gap_at": "zone-boundary point k = (0, 1, 0)", "band_gap_with_spin_orbit_eV": 4.95}, "structure": {"cell": {"a": 7.109, "b": 11.927, "c": 6.703, "beta": 110.08}, "sites": [["Y", "4g", 0, 0.165, 0], ["Br", "8j", 0.2443, 0.1717, 0.7505], ["Cl", "4i", 0.209, 0, 0.237]], "relaxed_in": "r²SCAN+rVV10", "starting_structure": "a calculated one from the Open Quantum Materials Database"}, "ground_state": {"method": "r²SCAN+rVV10", "program": "dft", "energy_above_hull_meV_per_atom": 13, "band_gap_eV": 4.23, "magnetic_order": "none"}, "notes_on_the_results": {"notes": ["The gap with spin–orbit coupling is HSE06's, less the 0.05 eV that the coupling takes from the gap in r²SCAN on this structure."], "on_the_method": {"known_error": "In our tests on ten ionic halides to which it gave 4 to 6 eV, HSE06 was 1.1 to 2.6 eV narrower than the measured band gap."}}, "run_times": {"this_property": ["HSE06 single point with band energies (8 atoms, 3×3×3 k-mesh, bands at 6 k-points): 7 s on 16 vCPUs (AMD EPYC).", "r²SCAN single point, 2 runs (8 atoms): 8 s (36 k-points) and 11 s (180 k-points) on 4 vCPUs (AMD EPYC).", "r²SCAN single point with band energies, 3 runs (8 atoms, 36 k-points): from 8 s (bands at 30 k-points) to 14 s (bands at 95 k-points) on 4 vCPUs, summing to 31 s.", "r²SCAN+SOC single point with band energies (8 atoms, 36 k-points, with a search for the band edges over many further k-points): 8 s on 16 vCPUs (AMD EPYC).", "Together these used 7.3 vCPU-minutes.", "Of these, the runs added for a study of the band edges with spin–orbit coupling (methods run: r²SCAN, r²SCAN+SOC) used 5.5 vCPU-minutes.", "A calculation may also rest on runs that weren't added for it."]}}